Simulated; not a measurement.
{"formula": "K2NpTa3O12", "space_group": "R-3m", "property": "relaxed structure and formation energy", "method": {"name": "r²SCAN", "program": "dft", "known_error": "On compounds of Pa to Cm in our tests, with or without rVV10, it missed over 50 measured formation enthalpies by 0.07 to 0.08 eV per atom and 147 volumes by 2.2% on average."}, "notes": ["A learned potential took the relaxation's first steps, and DFT finished it. No distortion of lower symmetry was looked for, except any that an order of spins or orbitals brings, so the crystal may be unstable against one.", "The values with spin–orbit coupling rest on a further run, with no atom moved. All the others leave it out. With Pa to Cm we haven't tested the coupling's effect on the formation energy against measurement, and it can differ much between functionals and between programs.", "The hull is built from a list of measured and predicted phases of these elements, in the same method. Most of those were relaxed by a learned potential and then loosely by DFT, which in a few left the potential's cell as it was.", "In our tests the cohesive energies of 22 transition metals missed by 0.4 eV per atom on average, and a compound carries its elements' errors in proportion.", "In our tests the cohesive energies of Th to Cm missed by up to 1 eV per atom.", "A label such as O1 counts that element's sites, in the structure's order.", "The formation energy is relative to bcc K, α-Np, bcc Ta and O₂ molecules.", "Our list of phases has no other structure of this formula, so none was compared.", "Neptunium has no stable isotope, so this crystal is radioactive.", "Where empty 5f levels set the gap, that in r²SCAN can be far narrower than a hybrid functional's, and we haven't tested it against measurement.", "With spin–orbit coupling a gap in r²SCAN is usually too narrow, so it needn't be nearer the real one than the gap without."], "structure": {"cell": {"a": 7.374, "c": 18.789}, "sites": [["K", "6c", 0, 0, 0.4035], ["Np", "3a", 0, 0, 0], ["Ta", "9d", 0.5, 0, 0.5], ["O", "18h", 0.1265, 0.8735, 0.1852], ["O", "18h", 0.1273, 0.8727, 0.9375]], "relaxed_in": "r²SCAN", "before_relaxation": {"source": "a calculated one from the Alexandria database", "space_group": "R-3m", "cell": {"a": 7.446, "c": 18.936}, "sites": [["K", "6c", 0, 0, 0.4003], ["Np", "3a", 0, 0, 0], ["Ta", "9d", 0.5, 0, 0.5], ["O", "18h", 0.1262, 0.8738, 0.1853], ["O", "18h", 0.1272, 0.8728, 0.9376]]}}, "values": {"formation_energy_eV_per_atom": -2.84, "energy_above_hull_meV_per_atom": 76, "cohesive_energy_eV_per_atom": 6.4, "band_gap_eV": 0.95, "gap_is_direct": true, "least_direct_gap_eV": 0.95, "density_g_per_cm3": 5.91, "volume_Å3_per_atom": 16.38, "magnetic_order": "none", "formation_energy_with_spin_orbit_eV_per_atom": -2.861, "band_gap_with_spin_orbit_eV": 0.79, "least_direct_gap_with_spin_orbit_eV": 0.79, "dimensions_of_bonding": 3, "is_polar": false, "nearest_neighbours_Å": {"Ta–O": 1.96, "Np–O": 2.01, "K–O": 3.02}, "neighbours": {"K": "15 O (3 at 3.02 and 12 at 3.41 to 3.72 Å) and 1 K at 3.63 Å [3 more O at 4.41 Å]", "Np": "6 O at 2.01 Å [NpO₆ octahedron]", "Ta": "6 O (4 at 1.96 and 2 at 2.02 Å) [TaO₆ octahedron]", "O1": "2 Ta at 1.96 Å (141° apart) and 2 K at 3.02 and 3.41 Å", "O2": "1 Np at 2.01 Å, 1 Ta at 2.02 Å and 3 K (1 at 3.62 and 2 at 3.72 Å)"}, "shortest_distances_of_other_pairs_Å": {"Ta–Ta": 3.69, "Np–Ta": 3.79}, "lowest_mixture_of_other_formulas": [{"formula": "KTa5O13", "space_group": "Pbcm", "share_of_atoms": 0.352, "formation_energy_eV_per_atom": -3.068, "structure_is_from": "the Materials Project"}, {"formula": "K2Ta4O11", "space_group": "R-3c", "share_of_atoms": 0.315, "formation_energy_eV_per_atom": -3.022, "structure_is_from": "the Materials Project"}, {"formula": "K2Np2O7", "space_group": "Imma", "share_of_atoms": 0.306, "formation_energy_eV_per_atom": -2.895, "structure_is_from": "Alexandria"}, {"formula": "O2", "space_group": "C2/m", "share_of_atoms": 0.028, "formation_energy_eV_per_atom": -0.028, "structure_is_from": "the Materials Project"}], "energy_above_that_mixture_meV_per_atom": 76}, "notes_on_the_results": {"notes": ["Through its 6 O, Np shares corners with 6 Ta. Through its 6 O, Ta shares corners with 2 Np and 4 Ta (Ta–O–Ta 141°). That count leaves out K.", "No moments survive from a start with parallel spins.", "The band gap is direct, at a point near k = (0.11, 0.03, 1.5). The conduction bands are as low at Γ, to within 0.01 eV. Here k is in the reciprocal axes of the conventional cell."]}, "run_times": {"relaxation_and_ground_state": ["The learned potential PET-OMat, first guess at the structure, which DFT may not use (18 atoms): 9 s on 4 vCPUs (AMD EPYC).", "r²SCAN single point, 3 runs (18 atoms): from 22 s (50 k-points) to 43 s (3×3×3 k-mesh, spin-polarised) on 4 vCPUs (Intel Xeon), summing to 91 s.", "r²SCAN single point (18 atoms, 3×3×3 k-mesh, spin-polarised): 49 s on 16 vCPUs (Intel Xeon).", "r²SCAN relaxation (18 atoms, 3×3×3 k-mesh, 4 steps): 43 s on 4 vCPUs (Intel Xeon).", "r²SCAN single point with band energies, 3 runs (18 atoms, 108 k-points): from 12 s (bands at 61 k-points) to 15 s (bands at 38 k-points) on 16 vCPUs (Intel Xeon), summing to 39 s.", "r²SCAN+SOC single point with band energies, 2 runs (18 atoms, 50 k-points): 62 s (bands at 10 k-points) and 5.2 min (with a search for the band edges over many further k-points) on 16 vCPUs (Intel Xeon).", "Together these used 2.2 vCPU-hours."]}}